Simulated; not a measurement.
{"formula": "SrCa3Ge2", "space_group": "Pmc2_1", "property": "point defect", "of": {"defect": "interstitial Sr"}, "method": {"name": "HSE06 supercell at one k-point, with the atoms held where r²SCAN left them after a search in PBEsol, and corrected for its size", "program": "VASP 6.6.1, with our DFT code for the band gap and the permittivities, and pydefect 0.10.1 for the correction"}, "notes": ["Charges from +2 to 0 were calculated, in a supercell of 48 atoms whose images lie 12.0 Å apart. There, at one mean-value k-point, away from Γ, VASP relaxed six defect structures with PBEsol, and then, with r²SCAN, the best at each charge that the defect held. A relaxation stops, often at its first step in the second functional, once it is predicted to gain under 4 meV more in the first or 8 meV in the second, and that gain is counted. One that runs out of steps may have up to 50 meV left. The size correction (after Kumagai and Oba) uses a static permittivity of 23 to 26 by axis.", "Only its likeliest places were calculated, so a lower one may have been missed. Only the nearest neighbours are listed, so longer bonds may be left out.", "A shallow level's depth isn't the hybrid's own, since the model takes its mass and permittivity from the study in r²SCAN."], "caution": "Some of these results are doubtful; see the notes after them.", "values": {"host_band_gap_eV": 0.82, "stable_charges": [2, 1, 0], "further_charges_may_be_stable": true, "transition_levels": [{"charges": "+2/+1", "above_valence_band_eV": 0.79, "below_conduction_band_eV": 0.03, "kind": "shallow donor"}, {"charges": "+1/0", "above_valence_band_eV": 0.82, "below_conduction_band_eV": 0.0, "kind": "shallow donor"}]}, "structure": {"cell": {"a": 4.894, "b": 9.051, "c": 7.909}, "sites": [["Sr", "2a", 0, 0.071, 0], ["Ca", "2a", 0, 0.33, 0.3693], ["Ca", "2b", 0.5, 0.1798, 0.6684], ["Ca", "2b", 0.5, 0.4262, 0.0429], ["Ge", "2a", 0, 0.3563, 0.7557], ["Ge", "2b", 0.5, 0.1489, 0.2795]], "relaxed_in": "r²SCAN", "starting_structure": "a calculated one from the Alexandria database"}, "ground_state": {"method": "r²SCAN", "program": "our DFT code", "energy_above_hull_meV_per_atom": 6, "magnetic_order": "none"}, "notes_on_the_results": {"notes": ["VASP then ran HSE06 on two of the defect's structures and on the perfect cell, with the atoms held. Those are the states that were stable in r²SCAN or might become so, and the hybrid hasn't tested any other charge. The valence-band top is the perfect cell's highest level, moved by r²SCAN's step from its k-point to the true top, and the gap of 0.8 eV is HSE06's by our DFT code.", "As the Fermi level rises through the gap, the defect's charge goes from +2 to +1, then 0. (+2/+1) is shallow: no deeper state of its electron was found, and a hydrogen-like model with a calculated band mass of 0.28 free-electron masses binds it by roughly 0.025 eV. (+1/0) is shallow: no deeper state of its electron was found, and a hydrogen-like model with a calculated band mass of 0.28 free-electron masses binds it by under 0.01 eV. No negative state was found to be stable in the gap.", "Counting from the valence-band top, the study from r²SCAN's energies, in the same gap, has (+2/+1) shallow, about 0.025 eV from the conduction-band bottom by a hydrogen-like model; (+1/0) shallow, under 0.01 eV from the conduction-band bottom by a hydrogen-like model.", "At a charge of +2, it has 3 Ca at 2.81 to 3.21 Å, 4 Ge at 2.95 to 3.18 Å and 1 Sr at 3.07 Å.", "No run was made at a negative charge, since the search stops where PBEsol shows no level of the defect's own for more electrons, so such a state isn't ruled out.", "The remaining notes are on the crystal's structure and ground state.", "At its size, the gap in r²SCAN is typically 20 to 40% too narrow, by our tests, and can be under half the real one."], "on_the_method": {"known_error": "This sort of defect wasn't checked systematically, but donors' levels deeper than 0.1 eV were 0.3 eV from measured ones on average, and anion vacancies' 0.5 eV."}}, "run_times": {"this_property": ["Our DFT code, r²SCAN single point (12 atoms, 45 k-points): 31 s on 4 vCPUs (Intel Xeon).", "Our DFT code, HSE06 single point with band energies (12 atoms, 54 k-points, bands at 2 k-points): 3.1 min on 16 vCPUs (AMD EPYC).", "Our DFT code, r²SCAN single point with band energies (12 atoms, 72 k-points, bands at 4 k-points): 28 s on 4 vCPUs (Intel Xeon).", "Our DFT code, r²SCAN DFPT Γ-point phonons, permittivity and Born charges with their ground state (12 atoms, 108 k-points, further k-points of its own for the field's response): 2.1 min on 16 vCPUs (AMD EPYC).", "pydefect, finite-size charge corrections, 7 runs: 2 to 3 s each on 4 vCPUs, summing to 15 s.", "Its runs, timed or not, include those on the perfect crystal, and the semilocal search for the defect's structures."]}}